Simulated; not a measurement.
{"formula": "Pb3ZrTi2O9", "space_group": "Cm", "property": "second-order optical susceptibility", "method": {"name": "r²SCAN perturbation theory to third order, for the electrons at low frequency with the ions held", "program": "The DFT code, with our own scripts for the figures over directions", "known_error": "In our tests on 17 crystals with gaps over 1.5 eV in r²SCAN, a main entry was typically 15% from the one measured with infrared light and at worst 3 times it, in NaNO₂, and small entries were far rougher."}, "notes": ["The response has local fields but no excitons, and keeps r²SCAN's own gap, which is about 2.8 eV on its k-mesh, though a mesh can miss the band edges.", "d is half of χ⁽²⁾, in Voigt's notation with x along a, y along b and z normal to both. Symmetry, and Kleinman's at low frequency, gives the entries that aren't listed, and all change sign in the inverted crystal.", "A powder's d is Kurtz and Perry's root mean square over orientations, which ignores phase matching. The largest d is a size, without its sign.", "Where a cation has a lone pair, as Pb, Bi and Sn can, r²SCAN can greatly overstate the polar distortion, as it did in PbTiO₃ and Sn₂P₂S₆.", "The tests that give the known error had no compound of Pb.", "The values leave out spin–orbit coupling.", "The remaining notes are on the crystal's structure and ground state.", "The gap in r²SCAN is typically 20 to 30% too narrow, by our tests."], "structure": {"cell": {"a": 10.277, "b": 5.603, "c": 7.035, "beta": 85.87}, "sites": [["Pb", "2a", 0, 0, 0], ["Pb", "2a", 0.3346, 0, 0.3257], ["Pb", "2a", 0.6577, 0, 0.6918], ["Zr", "2a", 0.976, 0, 0.4957], ["Ti", "2a", 0.3055, 0, 0.8242], ["Ti", "2a", 0.6511, 0, 0.1651], ["O", "2a", 0.1192, 0, 0.6615], ["O", "2a", 0.4409, 0, -0.0332], ["O", "2a", 0.7878, 0, 0.3039], ["O", "4b", 0.0345, 0.2623, 0.297], ["O", "4b", 0.1962, 0.2527, -0.0254], ["O", "4b", 0.358, 0.2449, 0.6414]], "relaxed_in": "r²SCAN", "starting_structure": "a calculated one from the Materials Project"}, "values": {"powder_d_pm_per_V": 13.6, "largest_d_with_pump_and_harmonic_polarised_alike_pm_per_V": 17.5, "light_polarised_for_that_d": "at θ = 67° from z and φ = 180° from x", "d_pm_per_V": {"d33": -12.6, "d12": -11.8, "d11": -11.1, "d31": 8.86, "d32": -8.23, "d13": -1.88}, "refractive_indices_for_light_polarised": {"at θ = 76° from z and φ = 0° from x": 2.395, "at θ = 14° from z and φ = 180° from x": 2.464, "along b": 2.465}, "miller_ratio_pm_per_V": 0.111}, "ground_state": {"method": "r²SCAN", "program": "dft", "energy_above_hull_meV_per_atom": 20, "magnetic_order": "none"}, "notes_on_the_results": {"notes": ["Miller's ratio is the powder's d over the cube of the mean linear susceptibility. The run bounds its own numerical error at 0.02 pm/V in an entry of d."]}, "run_times": {"this_property": ["r²SCAN DFPT Raman tensors and χ⁽²⁾ with their ground state (15 atoms, 3×3×3 k-mesh, 4×4×4 k-mesh for the density and further k-points of its own for the field's response): 2.9 min on 16 vCPUs (AMD EPYC)."]}}